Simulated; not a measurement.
{"formula": "MgAs4", "space_group": "P4_12_12", "property": "Seebeck coefficient against doping and temperature", "of": {"carriers": "holes"}, "method": {"name": "Boltzmann equation at a constant relaxation time, on r²SCAN's bands with spin–orbit coupling", "program": "The DFT code and BoltzTraP2 26.3.1", "known_error": "In our only tests with gaps over 1 eV in r²SCAN, on three oxides and TiCoSb, whose gaps reach 2.2 eV, it fell short of all 14 measured coefficients, typically by a third. Our checks add no k-points between the lines that a note describes, so a value can occasionally be off by several times what they show, above all where many bands cross near an edge, as in a supercell."}, "notes": ["Each mass is that of one parabolic band with as many holes and the same conductivity or Seebeck coefficient. Those are of the holes alone, and count the undoped crystal's own among them.", "The values without an axis are for grains of all orientations side by side.", "While one sign of carrier conducts, the coefficient depends on how the relaxation time changes with energy, and not on its length. The second set of values has scattering in proportion to the density of states, which in doped crystals missed measurements by more, nearly always falling short, and sometimes had the wrong sign.", "The highest power factor is sought among the dopings of 10¹⁷ to 10²¹ per cm³ that give the coefficient the carriers' own sign, and leave the Fermi level within 0.5 eV of the gap.", "Doping only moves the Fermi level in the static crystal's bands, which is crude at 10²¹ per cm³. Phonon drag and polarons are left out, and whether the crystal can be so doped or so heated isn't calculated.", "The remaining notes are on the crystal's structure and ground state.", "The gap in r²SCAN is typically 20 to 30% too narrow, by our tests."], "caution": "Some of these results are doubtful; see the notes after them.", "values": {"net_doping_per_cm3": [1e+18, 1e+19, 1e+20, 1e+21], "seebeck_coefficient_microvolt_per_K": {"300 K": [578, 384, 218, 83], "600 K": [703, 505, 311, 131], "900 K": [618, 548, 352, 160]}, "seebeck_coefficient_with_scattering_by_density_of_states_microvolt_per_K": {"300 K": [462, 266, 100, 52], "600 K": [597, 400, 215, 88], "900 K": [495, 474, 283, 121]}, "seebeck_coefficient_by_axis_microvolt_per_K": {"a": {"300 K": [578, 384, 218, 84], "600 K": [706, 508, 314, 134], "900 K": [605, 552, 356, 164]}, "c": {"300 K": [578, 384, 216, null], "600 K": [698, 500, 306, null], "900 K": [null, null, null, null]}}, "conductivity_over_relaxation_time_1e18_per_ohm_m_s": {"300 K": [0.022, 0.22, 2.2, 20], "600 K": [0.02, 0.2, 2.0, 18], "900 K": [0.021, 0.18, 1.7, 16]}, "conductivity_over_relaxation_time_by_axis_1e18_per_ohm_m_s": {"a": {"300 K": [0.022, 0.22, 2.2, 20], "600 K": [0.02, 0.2, 2.0, 18], "900 K": [0.021, 0.18, 1.8, 16]}, "c": {"300 K": [0.023, 0.23, 2.3, 20], "600 K": [0.02, 0.2, 2.0, null], "900 K": [null, null, null, null]}}, "undoped_seebeck_coefficient_microvolt_per_K": {"600 K": null, "900 K": null}, "undoped_seebeck_coefficient_with_scattering_by_density_of_states_microvolt_per_K": {"600 K": -119, "900 K": -226}, "undoped_seebeck_coefficient_by_axis_microvolt_per_K": {"a": {"600 K": -34, "900 K": -103}, "c": {"600 K": null, "900 K": null}}, "undoped_conductivity_over_relaxation_time_1e18_per_ohm_m_s": {"600 K": 0.00015, "900 K": 0.011}, "undoped_conductivity_over_relaxation_time_by_axis_1e18_per_ohm_m_s": {"a": {"600 K": 0.00015, "900 K": 0.012}, "c": {"600 K": 0.00014, "900 K": 0.0088}}, "undoped_carriers_of_each_sign_per_cm3": {"600 K": 3700000000000000.0, "900 K": 2.8e+17}, "fermi_level_below_the_valence_band_top_eV": {"300 K": [-0.1, -0.03, 0.04, 0.15], "600 K": [-0.27, -0.15, -0.03, 0.13], "900 K": [-0.47, -0.29, -0.11, 0.1]}, "conductivity_mass_in_electron_masses": {"300 K": [1.3, 1.3, 1.3, 1.4], "600 K": [1.4, 1.4, 1.4, 1.6], "900 K": [1.6, 1.6, 1.6, 1.8]}, "seebeck_mass_in_electron_masses": {"300 K": [1.9, 2.0, 2.4, 2.9], "600 K": [2.5, 2.5, 2.6, 2.5], "900 K": [2.4, 2.4, 2.4, 2.2]}, "highest_power_factor_over_relaxation_time_1e10_W_per_m_K2_s": {"300 K": 16, "600 K": 33, "900 K": 41}, "doping_at_that_power_factor_per_cm3": {"300 K": 5e+20, "600 K": 6e+20, "900 K": 8e+20}, "seebeck_coefficient_at_that_power_factor_microvolt_per_K": {"300 K": 124, "600 K": 166, "900 K": 179}, "gap_of_these_bands_eV": 1.13}, "structure": {"cell": {"a": 5.435, "c": 15.895}, "sites": [["Mg", "4a", 0.1974, 0.1974, 0], ["As", "8b", 0.0205, 0.9007, 0.1251], ["As", "8b", 0.0692, 0.676, 0.7975]], "relaxed_in": "r²SCAN", "starting_structure": "a measured one from the Crystallography Open Database"}, "ground_state": {"method": "r²SCAN", "program": "dft", "energy_above_hull_meV_per_atom": 0, "magnetic_order": "none"}, "notes_on_the_results": {"notes": ["The undoped crystal's own electrons and holes change the coefficient by 10 μV/K or more up to 10¹⁸ per cm³ at 900 K, and the second set's often at heavier doping and lower temperature too. Those values hang on the gap, and on giving electrons and holes the same relaxation time. r²SCAN usually makes a gap too narrow. HSE06 gives these bands a gap of 1.45 eV.", "The bands have a gap of 1.13 eV, against a gap of 1.15 eV without spin–orbit coupling.", "The sums count the calculated bands' states within 1.2 eV of the band edges, with BoltzTraP2's limit on the Fermi function's argument (fd._FD_XMAX) set to 60. For the second set, our script finds the mean squared velocity at each energy in bins of 0.005 meV, on up to eight randomly shifted k-meshes.", "BoltzTraP2 interpolated the bands from 459 k-points that symmetry leaves distinct, and misses further points near the edges by about 2 meV. The crystal's lattice planes lie up to 15.9 Å apart, so each k-point near a band edge was put on a line of 16 across the zone, at right angles to those planes. As a check, the sums were repeated with lines of half as many, and with a Fourier series that is smoother from one line to the next, each time with other random shifts. That changes the given tables of Seebeck coefficients and conductivities by 5% or less, with a coefficient's size taken as at least 86 μV/K and at most 500. Any that it changes by over 5%, or doesn't give, is null, as is an axis's coefficient wherever its conductivity is. So is any mass or power factor that rests on one, or itself changes by over 10%, or whose best doping isn't settled.", "The undoped values hang on the gap, and the coefficient above all on the assumption that electrons and holes have the same relaxation time. At 600 K they hold only for a perfect crystal, since a real one's defects can outnumber so few carriers. At 300 K so few carriers cross the gap that they aren't given."]}, "run_times": {"this_property": ["r²SCAN+SOC single point with band energies, 3 runs (20 atoms, 18 k-points): from 32 s (bands at 18 k-points) to 1.9 min (bands at 71 k-points) on 16 vCPUs (AMD EPYC), summing to 3.8 min.", "r²SCAN+SOC single point with band energies, 3 runs (20 atoms, 18 k-points, bands at 110 k-points): 2.4 to 17 min each on 16 vCPUs (Intel Xeon), summing to 27 min.", "BoltzTraP2, band interpolation and Boltzmann transport, 3 runs (20 atoms, 40 bands): from 20 s (241 irreducible k-points) to 35 s (459 irreducible k-points) on 4 vCPUs (AMD EPYC), summing to 85 s.", "Together these used 8.3 vCPU-hours."]}}